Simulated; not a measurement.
{"series": "In in conducting carbides, on a metal's site", "what_changes": "the host", "about": "These values are gathered from the members' own records, and the series may have further members that aren't given here. A pair of members is compared in the methods that have both. The methods disagree on it if two put it in opposite orders, each by more than any stated margin, and it's otherwise too close to tell if one is within that margin. Signs are counted likewise. A percentage is null where the mean size is within the margin. Agreement between methods doesn't show that they're right.", "quantities": [{"quantity": "the solution energy from the guest's element, with the replaced atom going to its own pure element, in eV", "methods_and_checks": [{"for": ["TiC (Ti site)", "Ti₂AlC (Al site)", "Ti₂AlC (Ti site)", "Ti₃SiC₂ (Ti site)", "V₂AlC (Al site)", "V₂AlC (V site)", "ZrC (Zr site)", "NbC (Nb site)", "Mo₂C (Mo site)", "hexagonal MoC (Mo site)", "HfC (Hf site)", "TaC (Ta site)", "Ta₂AlC (Al site)", "Ta₂AlC (Ta site)", "Ta₂C (Ta site)", "WC (W site)", "W₂C (W site)"], "about": "Calculated in the DFT code at 0 K, at r²SCAN's structures, which began from a learned potential's search. The other methods are single points. These solution energies haven't been checked against measurements."}, {"for": ["VC (V site)"], "about": "The other methods are single points. These solution energies haven't been checked against measurements."}], "members": [{"member": "TiC (Ti site)", "r²SCAN": 6.94, "PBEsol": 7.09, "RPBE": 6.88, "optB86b-vdW": 7.06}, {"member": "Ti₂AlC (Al site)", "r²SCAN": 0.07, "PBEsol": 0.06, "RPBE": 0.25, "optB86b-vdW": 0.16}, {"member": "Ti₂AlC (Ti site)", "r²SCAN": 3.35, "PBEsol": 3.36, "RPBE": 3.39, "optB86b-vdW": 3.35}, {"member": "Ti₃SiC₂ (Ti site)", "r²SCAN": 4.46, "PBEsol": 4.54, "RPBE": 4.44, "optB86b-vdW": 4.56}, {"member": "VC (V site)"}, {"member": "V₂AlC (Al site)", "r²SCAN": 0.84, "PBEsol": 0.74, "RPBE": 0.93, "optB86b-vdW": 0.84}, {"member": "V₂AlC (V site)", "r²SCAN": 3.97, "PBEsol": 4.01, "RPBE": 4.02, "optB86b-vdW": 3.99}, {"member": "ZrC (Zr site)", "r²SCAN": 5.97, "PBEsol": 6.09, "RPBE": 5.96, "optB86b-vdW": 6.09}, {"member": "NbC (Nb site)", "note": "Its own record lists a doubt.", "r²SCAN": 4.91, "PBEsol": 5.16, "RPBE": 5.1, "optB86b-vdW": 5.13}, {"member": "Mo₂C (Mo site)", "r²SCAN": 2.6, "PBEsol": 2.8, "RPBE": 2.86, "optB86b-vdW": 2.8}, {"member": "hexagonal MoC (Mo site)", "r²SCAN": 5.16, "PBEsol": 5.23, "RPBE": 5.24, "optB86b-vdW": 5.23}, {"member": "HfC (Hf site)", "r²SCAN": 6.25, "PBEsol": 6.37, "RPBE": 6.18, "optB86b-vdW": 6.35}, {"member": "TaC (Ta site)", "r²SCAN": 4.98, "PBEsol": 5.29, "RPBE": 5.19, "optB86b-vdW": 5.24}, {"member": "Ta₂AlC (Al site)", "r²SCAN": 0.72, "PBEsol": 0.63, "RPBE": 0.85, "optB86b-vdW": 0.75}, {"member": "Ta₂AlC (Ta site)", "r²SCAN": 3.5, "PBEsol": 3.58, "RPBE": 3.57, "optB86b-vdW": 3.55}, {"member": "Ta₂C (Ta site)", "r²SCAN": 3.26, "PBEsol": 3.33, "RPBE": 3.42, "optB86b-vdW": 3.33}, {"member": "WC (W site)", "r²SCAN": 5.9, "PBEsol": 5.95, "RPBE": 5.93, "optB86b-vdW": 5.94}, {"member": "W₂C (W site)", "r²SCAN": 2.65, "PBEsol": 2.83, "RPBE": 2.89, "optB86b-vdW": 2.84}]}, {"quantity": "the migration barrier of the guest and a vacancy as a pair, along the easiest direction, in eV", "methods_and_checks": [{"for": ["Ti₂AlC (Al site)", "V₂AlC (Al site)", "ZrC (Zr site)", "NbC (Nb site)", "Mo₂C (Mo site)", "hexagonal MoC (Mo site)", "HfC (Hf site)", "Ta₂AlC (Al site)", "Ta₂C (Ta site)", "WC (W site)", "W₂C (W site)"], "about": "Calculated in the DFT code at 0 K, at r²SCAN's structures, which began from a learned potential's search. The other methods are single points. In compounds, activation energies were on average 51% off the measured ones, and 9 of 10 were too high. That misses our mark for the values."}, {"for": ["VC (V site)"], "about": "The other methods are single points. In compounds, activation energies were on average 51% off the measured ones, and 9 of 10 were too high. That misses our mark for the values."}], "members": [{"member": "Ti₂AlC (Al site)", "r²SCAN": 0.87, "PBEsol": 0.85, "RPBE": 0.81, "optB86b-vdW": 0.8}, {"member": "VC (V site)"}, {"member": "V₂AlC (Al site)", "r²SCAN": 0.83, "PBEsol": 0.78, "RPBE": 0.74, "optB86b-vdW": 0.74}, {"member": "ZrC (Zr site)", "note": "Its own record lists a doubt.", "r²SCAN": 5.1, "PBEsol": 5.62, "RPBE": 4.92, "optB86b-vdW": 5.28}, {"member": "NbC (Nb site)", "note": "Its own record lists a doubt.", "r²SCAN": 3.88, "PBEsol": 3.66, "RPBE": 3.41, "optB86b-vdW": 3.77}, {"member": "Mo₂C (Mo site)", "r²SCAN": 3.09, "PBEsol": 3.26, "RPBE": 3.09, "optB86b-vdW": 3.2}, {"member": "hexagonal MoC (Mo site)", "note": "Its own record lists a doubt.", "r²SCAN": 3.52, "PBEsol": 4.06, "RPBE": 3.64, "optB86b-vdW": 3.75}, {"member": "HfC (Hf site)", "note": "Its own record lists a doubt.", "r²SCAN": 5.39, "PBEsol": 4.91, "RPBE": 4.93, "optB86b-vdW": 5.12}, {"member": "Ta₂AlC (Al site)", "r²SCAN": 0.67, "PBEsol": 0.68, "RPBE": 0.64, "optB86b-vdW": 0.65}, {"member": "Ta₂C (Ta site)", "note": "Its own record lists a doubt.", "r²SCAN": 3.92, "PBEsol": 3.95, "RPBE": 3.81, "optB86b-vdW": 3.89}, {"member": "WC (W site)", "r²SCAN": 4.13, "PBEsol": 4.28, "RPBE": 4.06, "optB86b-vdW": 4.16}, {"member": "W₂C (W site)", "note": "Its own record lists a doubt.", "r²SCAN": 3.63, "PBEsol": 3.74, "RPBE": 3.6, "optB86b-vdW": 3.63}]}, {"quantity": "the activation energy at a fixed concentration of vacancies, in eV", "methods_and_checks": [{"for": ["Ti₂AlC (Al site)", "V₂AlC (Al site)", "ZrC (Zr site)", "NbC (Nb site)", "Mo₂C (Mo site)", "hexagonal MoC (Mo site)", "HfC (Hf site)", "Ta₂AlC (Al site)", "Ta₂C (Ta site)", "WC (W site)", "W₂C (W site)"], "about": "Calculated in the DFT code at 0 K, at r²SCAN's structures, which began from a learned potential's search. The other methods are single points. In compounds, activation energies were on average 51% off the measured ones, and 9 of 10 were too high. That misses our mark for the values."}, {"for": ["VC (V site)"], "about": "The other methods are single points. In compounds, activation energies were on average 51% off the measured ones, and 9 of 10 were too high. That misses our mark for the values."}], "members": [{"member": "Ti₂AlC (Al site)", "r²SCAN": 0.76, "PBEsol": 0.75, "RPBE": 0.7, "optB86b-vdW": 0.7}, {"member": "VC (V site)"}, {"member": "V₂AlC (Al site)", "r²SCAN": 0.64, "PBEsol": 0.61, "RPBE": 0.56, "optB86b-vdW": 0.58}, {"member": "ZrC (Zr site)", "note": "Its own record lists a doubt.", "r²SCAN": 2.85, "RPBE": 2.69, "optB86b-vdW": 2.76}, {"member": "NbC (Nb site)", "note": "Its own record lists a doubt.", "r²SCAN": 3.98, "PBEsol": 3.8, "RPBE": 3.53, "optB86b-vdW": 3.91}, {"member": "Mo₂C (Mo site)", "r²SCAN": 2.43, "PBEsol": 2.58, "RPBE": 2.41, "optB86b-vdW": 2.46}, {"member": "hexagonal MoC (Mo site)", "note": "Its own record lists a doubt.", "r²SCAN": 2.67, "PBEsol": 2.91, "RPBE": 2.65, "optB86b-vdW": 2.8}, {"member": "HfC (Hf site)", "note": "Its own record lists a doubt.", "r²SCAN": 3.6, "RPBE": 3.18, "optB86b-vdW": 3.28}, {"member": "Ta₂AlC (Al site)", "r²SCAN": 0.54, "PBEsol": 0.57, "RPBE": 0.52, "optB86b-vdW": 0.54}, {"member": "Ta₂C (Ta site)", "note": "Its own record lists a doubt.", "r²SCAN": 2.75, "PBEsol": 2.24, "RPBE": 2.42, "optB86b-vdW": 2.33}, {"member": "WC (W site)", "r²SCAN": 3.28, "PBEsol": 3.37, "RPBE": 3.16, "optB86b-vdW": 3.27}, {"member": "W₂C (W site)", "note": "Its own record lists a doubt.", "r²SCAN": 2.73, "PBEsol": 2.88, "RPBE": 2.71, "optB86b-vdW": 2.71}]}, {"quantity": "the binding energy of the lowest pair of the guest and a vacancy, positive where they attract, in eV", "methods_and_checks": [{"for": ["Ti₂AlC (Al site)", "V₂AlC (Al site)", "ZrC (Zr site)", "NbC (Nb site)", "Mo₂C (Mo site)", "hexagonal MoC (Mo site)", "HfC (Hf site)", "Ta₂AlC (Al site)", "Ta₂C (Ta site)", "WC (W site)", "W₂C (W site)"], "about": "Calculated in the DFT code at 0 K, at r²SCAN's structures, which began from a learned potential's search. The other methods are single points. In compounds, activation energies were on average 51% off the measured ones, and 9 of 10 were too high. That misses our mark for the values."}, {"for": ["VC (V site)"], "about": "The other methods are single points. In compounds, activation energies were on average 51% off the measured ones, and 9 of 10 were too high. That misses our mark for the values."}], "members": [{"member": "Ti₂AlC (Al site)", "r²SCAN": 0.11, "PBEsol": 0.11, "RPBE": 0.11, "optB86b-vdW": 0.1}, {"member": "VC (V site)"}, {"member": "V₂AlC (Al site)", "r²SCAN": 0.19, "PBEsol": 0.17, "RPBE": 0.18, "optB86b-vdW": 0.17}, {"member": "ZrC (Zr site)", "note": "Its own record lists a doubt.", "r²SCAN": 2.25, "RPBE": 2.23}, {"member": "NbC (Nb site)", "note": "Its own record lists a doubt.", "r²SCAN": -0.1, "PBEsol": -0.14, "RPBE": -0.13, "optB86b-vdW": -0.14}, {"member": "Mo₂C (Mo site)", "r²SCAN": 0.66, "PBEsol": 0.69, "RPBE": 0.67, "optB86b-vdW": 0.74}, {"member": "hexagonal MoC (Mo site)", "note": "Its own record lists a doubt.", "r²SCAN": 0.84, "PBEsol": 1.16, "RPBE": 0.99, "optB86b-vdW": 0.95}, {"member": "HfC (Hf site)", "note": "Its own record lists a doubt.", "r²SCAN": 1.79, "PBEsol": 1.89, "RPBE": 1.74, "optB86b-vdW": 1.84}, {"member": "Ta₂AlC (Al site)", "r²SCAN": 0.12, "PBEsol": 0.12, "RPBE": 0.12, "optB86b-vdW": 0.11}, {"member": "Ta₂C (Ta site)", "note": "Its own record lists a doubt.", "r²SCAN": 1.17, "PBEsol": 1.71, "RPBE": 1.39, "optB86b-vdW": 1.56}, {"member": "WC (W site)", "r²SCAN": 0.85, "PBEsol": 0.91, "RPBE": 0.9, "optB86b-vdW": 0.89}, {"member": "W₂C (W site)", "note": "Its own record lists a doubt.", "r²SCAN": 0.89, "PBEsol": 0.86, "RPBE": 0.89, "optB86b-vdW": 0.92}]}]}